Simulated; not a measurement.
{"formula": "CHN5O2", "space_group": "P2_1", "property": "Bader charges", "method": {"name": "r²SCAN+rVV10, with Bader's analysis of the density", "program": "our DFT code", "known_error": "In our tests on over 100 crystals, our DFT code's and VASP's mean charges of an element differed by 0.01 e in the median, and by about 0.3 e at most, in perchlorates, where our DFT code's match a calculation with all the electrons."}, "notes": ["Sites are numbered by element in the order of the structure's list, and are given only where an element's atoms differ by 0.05 e or more.", "A Bader charge is not an oxidation state: in a salt it's usually smaller, and in an alloy it also counts how the atoms share the space.", "Our own script averages the atoms' charges, and gives any maximum of the density on a bond between two like atoms of a non-metal or metalloid to those atoms.", "The remaining notes are on the crystal's structure and ground state.", "In a crystal of molecules, the gap in r²SCAN+rVV10 was typically 35 to 45% narrower than by G₀W₀ in our tests."], "values": {"mean_charges_e": {"C": 1.46, "H": 0.56, "O": -0.46, "N": -0.22}, "charges_of_unlike_sites_e": {"O1": -0.43, "O2": -0.47, "O3": -0.43, "O4": -0.49, "N1": -0.28, "N2": 0.39, "N3": -0.58, "N4": -0.02, "N5": -0.59, "N6": -0.59, "N7": -0.64, "N8": -0.28, "N9": -0.03, "N10": 0.39}, "mean_basin_volumes_Å3": {"C": 5.7, "H": 2.2, "O": 15.4, "N": 11.4}}, "structure": {"cell": {"a": 5.216, "b": 9.343, "c": 8.181, "beta": 106.14}, "sites": [["C", "2a", 0.1825, 0, 0.3515], ["C", "2a", 0.2935, 0.8146, 0.9143], ["H", "2a", 0.1659, 0.518, 0.2117], ["H", "2a", 0.4867, 0.271, 0.4945], ["O", "2a", 0.0324, 0.2871, 0.6849], ["O", "2a", 0.2413, 0.4726, 0.8195], ["O", "2a", 0.3552, 0.1617, 0.0166], ["O", "2a", 0.3849, 0.6735, 0.1498], ["N", "2a", -0.0036, 0.9523, 0.8087], ["N", "2a", 0.0477, 0.4132, 0.7246], ["N", "2a", 0.0801, 0.8725, 0.9445], ["N", "2a", 0.1453, 0.9465, 0.7018], ["N", "2a", 0.1747, 0.141, 0.3605], ["N", "2a", 0.3391, 0.8575, 0.7689], ["N", "2a", 0.4188, 0.944, 0.434], ["N", "2a", 0.4181, 0.1677, 0.4538], ["N", "2a", 0.431, 0.5534, 0.5007], ["N", "2a", 0.4545, 0.709, 0.0242]], "relaxed_in": "r²SCAN+rVV10", "starting_structure": "a measured one from the Crystallography Open Database"}, "ground_state": {"method": "r²SCAN+rVV10", "program": "our DFT code", "energy_above_hull_meV_per_atom": 677, "magnetic_order": "none"}, "run_times": {"this_property": ["Our DFT code, r²SCAN+rVV10 single point with Bader charges (36 atoms, 96 k-points): 14 s on 16 vCPUs (AMD EPYC)."]}}